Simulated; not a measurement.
{"formula": "Sc5MgCu4", "space_group": "P4/mmm", "property": "orbital make-up of the electronic states", "method": {"name": "r²SCAN, with Löwdin's projections of the states", "program": "our DFT code", "known_error": "In our tests on 61 crystals, our DFT code and VASP agreed within 0.05 eV on a centre and 1 point on a share nine times in ten, but another choice of orbitals often changes a share by 10 to 60% of itself, and typically moves a centre by 0.1 eV, or by 0.3 for an early metal's d and 0.7 for a metal's p."}, "notes": ["Our DFT code projects the states on free atoms' orbitals, made orthogonal by Löwdin's method, and our own script averages over energy, so counts and shares are approximate.", "A shell's centre is the mean energy of the middle 80% of its filled states, over all its element's atoms, and its marks are the means around their 10% and 90% points. Its count includes its share of the bonds, so a formally empty shell has one too.", "Energies are from the Fermi level, and states are counted down to −12 eV, or −17 for Sc 3d. A shell may have gaps between its marks, so its centre is a mean and needn't be a level. Weight in a distant band can pull a mark far out, and the centre too.", "Densities of states are of both spins, and are converged to about 5%, except beside narrow peaks and in dips. Those at the Fermi level are averaged over about 0.1 eV, so beside a steep edge they take in its tail.", "The rest of the states lies in shells that aren't named, such as most elements' outer s, or in no orbital, as between the atoms. Most metals' empty p shells aren't projected on, so their neighbours' counts and shares take in part of that weight.", "The d shell of Sc is wide enough to take in part of the neighbours' states, so its weight in the filled states and at the Fermi level can be too high."], "structure": {"cell": {"a": 3.238, "c": 17.45}, "sites": [["Sc", "1a", 0, 0, 0], ["Sc", "2g", 0, 0, 0.1854], ["Sc", "2g", 0, 0, 0.3687], ["Mg", "1d", 0.5, 0.5, 0.5], ["Cu", "2h", 0.5, 0.5, 0.0921], ["Cu", "2h", 0.5, 0.5, 0.2799]], "relaxed_in": "r²SCAN", "starting_structure": "a calculated one from the Alexandria database"}, "values": {"filled_shells": {"Sc 3d": {"electrons_per_atom": 2.0, "centre_eV": -1.74, "lower_mark_eV": -4.0, "upper_mark_eV": -0.2}, "Cu 3d": {"electrons_per_atom": 9.7, "centre_eV": -3.39, "lower_mark_eV": -3.9, "upper_mark_eV": -2.8}}, "states_at_the_fermi_level_per_eV_per_atom": 0.65, "mean_states_per_eV_per_atom_in_ranges_from_the_fermi_level": {"−1.5 to 0 eV": 0.63, "−0.3 to 0 eV": 0.66, "0 to 0.3 eV": 0.62, "0 to 1.5 eV": 0.97}, "shares_at_the_fermi_level_percent": {"Sc 3d": 65, "Cu 3d": 7, "the rest": 28}, "states_at_the_fermi_level_per_eV_per_atom_of_its_element": {"Sc 3d": 0.84, "Cu 3d": 0.11}}, "ground_state": {"method": "r²SCAN", "program": "our DFT code", "energy_above_hull_meV_per_atom": 4, "magnetic_order": "none"}, "notes_on_the_results": {"notes": ["Within 1.5 eV of the Fermi level the density of states, per eV and atom and averaged over about 0.1 eV, is highest (1.75) at +0.65 eV. It stays above half of that from +0.38 to +0.88 eV. Within 1.5 eV of the Fermi level it is lowest (0.37) at the lower end of that range."]}, "run_times": {"this_property": ["Our DFT code, r²SCAN single point with density of states (10 atoms, 363 k-points, 1,600-point k-mesh for the density of states): 18 s on 16 vCPUs (AMD EPYC)."]}}